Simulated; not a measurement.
{"property": "core-level binding energies and their shifts (XPS)", "surface": "AlN(10-10), with one NH₂ on each top Al and one H on each top N", "species": "What this step leaves on the surface.", "step": "First ligand exchange, on AlN(10-10), with one NH₂ on each top Al and one H on each top N: Sn(NMe₂)₄ binds at N–H and loses NMe₂ as HNMe₂", "equation": "N–H* + Sn(NMe₂)₄ → N–Sn(NMe₂)₃* + HNMe₂", "notation": "A star marks what is bound to the surface. NMe₂ is dimethylamido.", "molecules": ["Sn(NMe₂)₄, tetrakis(dimethylamido)tin (TDMASn)", "HNMe₂, dimethylamine"], "structure_from": "r²SCAN+rVV10 in our DFT code relaxed it, after a search with a learned potential. In that functional the step's energy is -0.83 eV, where a negative one is downhill. That doesn't show that the step occurs, and the product may have lower forms.", "series": ["Core levels after a step on several surfaces: Sn(NMe₂)₄ binds at X–H and loses NMe₂ as HNMe₂, changing the surface", "Core levels after a step on AlN(10-10), with one NH₂ on each top Al and one H on each top N: M(NMe₂)₄ binds at N–H and loses NMe₂ as HNMe₂, changing the central atom M"], "slab": "The slab was cut from the bulk crystal, with 4 bilayers and the same ending on its back. That and the lowest 2 bilayers are held. The best arrangements from annealing with the learned potential PET-MAD-S were at most 0.01 eV lower in DFT. Here its cell has 48 Al, 63 N, 53 H, Sn and 6 C in all, on 0.93 nm², which makes 1.08 of the added species per nm².", "definition": "A binding energy is the energy that takes one electron out of that atom's core shell, with the other electrons relaxed and the nuclei held, as in the main line of an X-ray photoelectron spectrum (XPS). It counts from the clean face's vacuum level, with the substrate's own lines held where they are on the clean face, as spectra are aligned in practice. A measured spectrum counts from the sample's Fermi level, and so lies several eV lower, so it's the distances between the lines here, the substrate's included, that compare with one. A shift is this line less the other, so that a positive one is a higher binding energy. Its initial-state part is the change in the depth of the shell's Kohn–Sham level without a hole, and its final-state part is the rest, which is negative where the hole is better screened. Satellites, multiplets and vibrations are left out.", "method": "Plane-wave PAW DFT in VASP 6.6.1, in r²SCAN, HSE06 and PBEsol, all on that one structure, with a cutoff of 450 eV, real-space projectors, Gaussian smearing of 0.05 eV, the Γ point, and the Coulomb kernel cut off across the vacuum. The PAW files are Al_GW, N_GW, H, Sn_d and C. Each energy is the difference of two self-consistent total energies, with and without the hole (ΔSCF). The hole is spherical and has no spin, and the rest of the core is frozen. The runs have no spin. The electron leaves the slab. Our own classical correction turns the thin slab, with a hole in every cell, into a thick solid with one hole. It treats the hole as a charge in a layered dielectric (after Komsa and Pasquarello, Phys. Rev. Lett. 110, 095505, 2013), whose permittivity is the slab's own answer to a field in r²SCAN. With a hole the bands' fillings are held, with few or no empty bands, so VASP's warnings of too few bands and of their order are expected. The energy is minimised until a step gains under 3 meV, or for at most 16 steps (twice, if those still gain over 30), in PBEsol from the ground state's orbitals, and then in each other functional from the last one's. That aims at the state which grows out of the ground state, though where the hole pulls an empty level down, electrons can drift into it. Charges are Bader's, from critic2, and count the hole's own. They're only a rough guide to a shift, since a hole makes its atom's basin swell, and the border between two atoms of one element moves easily. So a species' gain of Bader electrons overstates what the hole draws from the slab, most of all where its atom is bonded to the surface. A bond here is a distance within about 0.4 Å of the sum of two covalent radii.", "scale": "The calculation gives only differences, so each functional is made to match one measured line of each element, which no shift depends on: Sn 3d5/2 at 484.9 eV from the Fermi level in white tin (as given by the X-Ray Data Booklet), with HSE06 made to match r²SCAN on SnMe4 gas instead; N 1s at 405.52 eV in NH3 gas (as given by Jana and Herbert, 2023); C 1s at 290.84 eV in CH4 gas (as given by Wang and Chong, 2025); Al 2p3/2 at 72.7 eV from the Fermi level in aluminium (as given by Preobrajenski et al., 2021), with HSE06 made to match r²SCAN on AlCl3 gas instead. ", "known_errors": "Our lab check was on OH, water and small molecules on oxides, half of them on TiO₂. r²SCAN missed 14 measured shifts between two lines of one element in one sample by 0.30 eV on average, or 11% of their mean size (HSE06 by 0.31 eV and PBEsol by 0.29 eV), and by 1.1 at most, and had the right sign in 14 of the 14 of 0.2 eV or more. It missed 4 distances between lines of unlike elements by 0.34 eV on average, or 0.16% (HSE06 by 0.26 eV and PBEsol by 0.53 eV), and by 0.5 at most. That met our own marks. It had no case like this one, with such a species on this sort of substrate, so these values' errors may be larger. The scale of Sn and Al is set in a metallic crystal, and carries over to other materials less well. On such scales r²SCAN's binding energies of gases were off from measurements by -0.1 to +0.1 eV for Sn, -1.2 to -0.3 eV for Ti, -1.1 to -0.3 eV for Cr, +0.3 to +0.4 eV for Fe and +0.2 to +0.9 eV for Co (at most 0.3%), and no other element was tested. A distance between such a line and another element's has that error too, and shifts between like compounds should be surer. On the molecules by which we chose the PAW files, r²SCAN's shifts differed on average from those of all-electron PySCF, whose whole core relaxes, by 0.03 eV for Sn (1%; 5 molecules; 0.17 eV in the final-state part alone), 0.04 eV for N (1%; 8 molecules; 0.02 eV in the final-state part alone), 0.05 eV for C (1%; 10 molecules; 0.03 eV in the final-state part alone) and 0.15 eV for Al (6%; 6 molecules; 0.09 eV in the final-state part alone). In tests on a few insulators and semiconductors, a line moved by 0.03 eV on average and 0.16 at most with the holes twice as far apart, at the same coverage (21 holes, in PBEsol); by 0.03 eV on average and 0.10 at most with a thicker slab (9 holes, in PBEsol); by 0.01 eV on average and 0.08 at most with a finer k-mesh (15 holes, in PBEsol); by 0.03 eV on average and 0.13 at most with a cutoff of 600 eV and exact projectors (9 holes, in r²SCAN). Between our thin slabs of one compound, the distance of the substrate's own lines from each other varies by up to about 0.4 eV (0.7 in SrTiO₃). No shift of a surface species from a free molecule was checked against measurements, and such a one also has the error of the face's vacuum level. The lines are for this coverage, and include the field of the species in the other cells. In three PBEsol tests outside metals, a quarter of the coverage moved a line by 0.14 to 0.37 eV, or 14 to 27% of the species' change to the vacuum level. A line also depends on its structure: bonds 0.02 Å shorter moved one molecule's Hf 4f by 0.22 eV.", "substrate": {"about": "Its own lines are of a hole on one atom near the clean slab's middle, which is only 6 Å under its outermost atoms, moved by their initial-state shifts to the mean of that element's atoms there.", "binding_energy_eV": {"Al 2p3/2": {"r²SCAN": 77.44, "HSE06": 77.36, "PBEsol": 77.21}, "N 1s": {"r²SCAN": 400.87, "HSE06": 400.94, "PBEsol": 400.94}}, "electronic_permittivity_in_the_slab's_middle_in_r²SCAN": 4.1, "change_of_the_vacuum_level_from_the_clean_face's_in_r²SCAN_eV": 0.75}, "lines": [{"line": "Sn 3d5/2", "atom": "Sn1", "which_is": "Sn in C6H18N3Sn, bonded to 3 N, and to 2 N of the surface", "atoms_like_it_with_itself": 1, "bond_lengths_ang": {"N": [2.06, 2.09, 2.11], "surface N": [2.06, 2.42]}, "height_over_the_clean_face's_outermost_heavy_atom_ang": 1.5, "binding_energy_eV": {"r²SCAN": 489.79, "HSE06": 489.87, "PBEsol": 489.58}, "shifts": [{"from": "free Sn(NMe2)4's Sn bonded to 4 N", "eV": {"r²SCAN": -1.69, "HSE06": -1.71, "PBEsol": -1.75}, "initial-state_part_in_r²SCAN_eV": -0.75, "final-state_part_in_r²SCAN_eV": -0.94}], "in_r²SCAN": {"bader_charge_without_and_with_the_hole_e": [2.14, 2.34], "species'_gain_of_bader_electrons_with_the_hole": 0.3, "correction_for_the_hole's_images_already_included_eV": 4.29}}, {"line": "N 1s", "atom": "N2", "which_is": "N in C6H18N3Sn, bonded to 2 C and Sn", "atoms_like_it_with_itself": 2, "bond_lengths_ang": {"C": [1.44, 1.45], "Sn": [2.09]}, "height_over_the_clean_face's_outermost_heavy_atom_ang": 2.6, "binding_energy_eV": {"r²SCAN": 401.33, "HSE06": 401.34, "PBEsol": 401.49}, "shifts": [{"from": "the substrate's own line", "eV": {"r²SCAN": 0.46, "HSE06": 0.4, "PBEsol": 0.54}, "initial-state_part_in_r²SCAN_eV": -0.04, "final-state_part_in_r²SCAN_eV": 0.5}, {"from": "free Sn(NMe2)4's N bonded to 2 C and Sn", "eV": {"r²SCAN": -2.05, "HSE06": -2.1, "PBEsol": -2.06}, "initial-state_part_in_r²SCAN_eV": -1.2, "final-state_part_in_r²SCAN_eV": -0.85}], "in_r²SCAN": {"bader_charge_without_and_with_the_hole_e": [-1.27, -1.2], "species'_gain_of_bader_electrons_with_the_hole": 0.17, "range_of_the_like_atoms'_initial-state_shifts_from_this_one_eV": [0.0, 0.27], "correction_for_the_hole's_images_already_included_eV": 4.42}}, {"line": "N 1s", "atom": "N3", "which_is": "N in C6H18N3Sn, bonded to 2 C and Sn", "atoms_like_it_with_itself": 1, "bond_lengths_ang": {"C": [1.46, 1.46], "Sn": [2.11]}, "hydrogen_bonds": ["accepted from N, 2.14 Å from the H"], "height_over_the_clean_face's_outermost_heavy_atom_ang": 1.7, "binding_energy_eV": {"r²SCAN": 401.84, "HSE06": 401.91, "PBEsol": 401.95}, "shifts": [{"from": "the substrate's own line", "eV": {"r²SCAN": 0.97, "HSE06": 0.97, "PBEsol": 1.01}, "initial-state_part_in_r²SCAN_eV": 0.68, "final-state_part_in_r²SCAN_eV": 0.29}, {"from": "free Sn(NMe2)4's N bonded to 2 C and Sn", "eV": {"r²SCAN": -1.54, "HSE06": -1.54, "PBEsol": -1.6}, "initial-state_part_in_r²SCAN_eV": -0.48, "final-state_part_in_r²SCAN_eV": -1.06}], "in_r²SCAN": {"bader_charge_without_and_with_the_hole_e": [-1.25, -1.18], "species'_gain_of_bader_electrons_with_the_hole": 0.19, "correction_for_the_hole's_images_already_included_eV": 4.33}}, {"line": "C 1s", "atom": "C4", "which_is": "C in C6H18N3Sn, bonded to 3 H and N", "atoms_like_it_with_itself": 6, "bond_lengths_ang": {"H": [1.09, 1.1, 1.1], "N": [1.46]}, "height_over_the_clean_face's_outermost_heavy_atom_ang": 2.7, "binding_energy_eV": {"r²SCAN": 289.3, "HSE06": 289.31, "PBEsol": 289.25}, "shifts": [{"from": "free Sn(NMe2)4's C bonded to 3 H and N", "eV": {"r²SCAN": -1.67, "HSE06": -1.67, "PBEsol": -1.7}, "initial-state_part_in_r²SCAN_eV": -0.66, "final-state_part_in_r²SCAN_eV": -1.01}], "in_r²SCAN": {"bader_charge_without_and_with_the_hole_e": [0.33, -0.78], "species'_gain_of_bader_electrons_with_the_hole": 0.15, "range_of_the_like_atoms'_initial-state_shifts_from_this_one_eV": [-0.37, 0.14], "correction_for_the_hole's_images_already_included_eV": 4.41}}, {"line": "N 1s", "atom": "N5", "which_is": "surface N bonded to 2 H and Al, and to Sn of the species", "atoms_like_it_with_itself": 1, "bond_lengths_ang": {"H": [1.02, 1.02], "Al": [1.87], "species Sn": [2.42]}, "hydrogen_bonds": ["donated to N, 2.22 Å from the H"], "height_over_the_clean_face's_outermost_heavy_atom_ang": 0.0, "binding_energy_eV": {"r²SCAN": 402.11, "HSE06": 402.13, "PBEsol": 402.05}, "shifts": [{"from": "the substrate's own line", "eV": {"r²SCAN": 1.24, "HSE06": 1.19, "PBEsol": 1.11}, "initial-state_part_in_r²SCAN_eV": 0.6, "final-state_part_in_r²SCAN_eV": 0.64}], "in_r²SCAN": {"bader_charge_without_and_with_the_hole_e": [-1.58, -1.42], "correction_for_the_hole's_images_already_included_eV": 4.11}}, {"line": "N 1s", "atom": "N6", "which_is": "surface N bonded to H and Al, and to Sn of the species", "atoms_like_it_with_itself": 1, "bond_lengths_ang": {"H": [1.02], "Al": [1.81], "species Sn": [2.06]}, "hydrogen_bonds": ["accepted from N, 2.29 Å from the H"], "height_over_the_clean_face's_outermost_heavy_atom_ang": 0.0, "binding_energy_eV": {"r²SCAN": 400.41, "HSE06": 400.45, "PBEsol": 400.51}, "shifts": [{"from": "the substrate's own line", "eV": {"r²SCAN": -0.45, "HSE06": -0.48, "PBEsol": -0.43}, "initial-state_part_in_r²SCAN_eV": -0.53, "final-state_part_in_r²SCAN_eV": 0.08}], "in_r²SCAN": {"bader_charge_without_and_with_the_hole_e": [-1.7, -1.41], "correction_for_the_hole's_images_already_included_eV": 4.14}}], "agreement_of_the_functionals": {"shifts_whose_sign_they_agree_on": 8, "shifts_whose_sign_they_disagree_on": 0, "their_mean_span": "0.07 eV, or 6% of the shifts' mean size"}, "clean_face's_top_atoms'_binding_energies_in_r²SCAN_eV": ["N bonded to 2 H and Al, 0.0 Å deep: 401.86", "N bonded to H and 3 Al, 1.8 Å deep: 401.85", "N bonded to 4 Al, 2.7 Å deep: 400.91"], "structure": {"about": "In Å, with z along the outward normal. The atoms with lines are numbered, and the rest of the species and the slab's nearest atoms follow.", "cell_ang": [[10.556, 0.0, 0.0], [-4.685, 8.773, 0.0], [0.0, 0.0, 28.0]], "atoms": ["Sn1 0.00 0.00 0.00", "N2 -1.78 -0.36 1.04", "N3 0.16 2.09 0.16", "C4 -0.77 2.62 1.16", "N5 1.89 0.15 -1.51", "N6 -0.58 -1.23 -1.54", "C 1.49 2.63 0.45", "H 1.86 2.35 1.45", "H 1.45 3.73 0.42", "H 2.21 2.31 -0.30", "H -1.78 2.25 0.99", "H -0.80 3.72 1.10", "H -0.49 2.37 2.19", "C -1.82 -0.30 2.49", "C -3.06 -0.01 0.47", "H -2.52 -1.06 2.89", "H -0.83 -0.50 2.90", "H -2.16 0.67 2.87", "H -3.00 0.01 -0.62", "H -3.43 0.98 0.80", "H -3.84 -0.74 0.76", "C 2.63 -0.84 1.36", "N 1.20 -1.03 1.32", "C 0.86 -2.44 1.44", "H 2.89 0.22 1.27", "H 3.18 -1.38 0.56", "H 3.04 -1.20 2.31", "H -0.22 -2.57 1.40", "H 1.22 -2.84 2.39", "H 1.31 -3.06 0.63", "H 1.93 -0.85 -1.39", "H -1.26 -1.85 -1.12", "H 2.74 0.54 -1.09", "Al -0.93 -0.78 -3.26", "Al 1.79 0.67 -3.30", "H -0.34 3.77 -1.08", "H 0.35 -3.12 -2.44", "H 2.79 6.45 -0.80", "H 1.63 5.38 -1.23", "H 4.49 2.53 -0.82", "H -2.39 3.47 -0.96", "H -2.03 1.30 -2.48", "H 3.14 -1.76 -2.43", "H 5.86 -0.30 -2.40", "H -3.79 2.61 -1.05", "H -0.55 5.38 -0.79", "H 0.74 2.61 -2.38", "H 5.12 1.04 -1.00", "N 4.56 1.75 -1.46", "N -0.42 4.69 -1.51", "N -3.01 2.96 -1.58", "N 0.70 -0.55 -4.22", "N 0.91 2.35 -3.36", "N -1.82 0.89 -3.40"]}, "run_times": ["the ground state of a slab in VASP, in PBEsol and then r²SCAN and then HSE06, with its answer to a field (171 atoms): 968 s on 16 vCPUs (AMD EPYC).", "a core hole of a slab in VASP, in PBEsol and then r²SCAN and then HSE06, 6 runs (171 atoms): 628 to 1,058 s each on 16 vCPUs (AMD EPYC, Intel Xeon)."]}